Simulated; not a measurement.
{"formula": "NbCo4Al5", "space_group": "P4/mmm", "property": "magnetic moments under pressure", "method": {"name": "r²SCAN, from cells of slightly less and more volume with the shape and atoms relaxed, at 0 K", "program": "dft", "known_error": "In our tests of r²SCAN on three strongly magnetic metals, the net moment's fall with pressure was within 12% of the measured one in two of them, but three times too small in YFe₂, and in 29 crystals whose d ln m/d ln V was 1 or more, another meta-GGA found no magnetic order in half, and typically differed by a factor of two in the rest."}, "notes": ["The remaining notes are on the crystal's structure and ground state.", "r²SCAN puts the magnetic metals Cr, Fe and Co too low in energy beside many of their compounds, so one that has been made can seem unstable, most of all where that element is among its competing phases.", "r²SCAN can give a metal moments that are too large, or that the real one lacks, and can choose the wrong order."], "caution": "The crystal's structure or ground state is in some doubt; see the notes after the results.", "values": {"log_moment_slope_with_log_volume": 3.8, "hydrostatic_bulk_modulus_GPa": 171}, "structure": {"cell": {"a": 2.842, "c": 15.365}, "sites": [["Nb", "1a", 0, 0, 0], ["Co", "2g", 0, 0, 0.2228], ["Co", "2g", 0, 0, 0.4079], ["Al", "1d", 0.5, 0.5, 0.5], ["Al", "2h", 0.5, 0.5, 0.1329], ["Al", "2h", 0.5, 0.5, 0.3159]], "relaxed_in": "r²SCAN", "starting_structure": "a calculated one from the Alexandria database"}, "ground_state": {"method": "r²SCAN", "program": "dft", "energy_above_hull_meV_per_atom": 16, "magnetic_order": "antiferromagnetic"}, "notes_on_the_results": {"notes": ["With 2% less and more volume (steps of 0.02 in ln V), and the shape and atoms relaxed, in the same magnetic order, the pressure changes by +3.57 and −3.26 GPa, which is a bulk modulus of 171 GPa. Each 1% of volume changes a by 0.30% and c by 0.39%.", "The integral of the spin density's size, which is 0.30 μB per atom, changes by −7.47% when squeezed and by +7.71% when stretched, so d ln m/d ln V is 3.80.", "The remaining notes are on the crystal's structure and ground state.", "In its magnetic order, a distortion strains the crystal by up to 0.8%, which is averaged out in the structure that is given."]}, "run_times": {"this_property": ["r²SCAN relaxation in a fixed cell, 8 runs (20 atoms, 360 k-points, spin-polarised): from 36 s (1 step) to 2.2 min (3 steps) on 16 vCPUs (Intel Xeon), summing to 9.1 min."]}}